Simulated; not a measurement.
{"formula": "VMoO5", "space_group": "Cm", "property": "band gap", "method": {"name": "HSE06, without phonons or spin–orbit coupling", "program": "dft", "known_error": "In our one test on a magnet of a 4d or 5d metal HSE06's gap was about 2 eV wider than the measured one, and in 44 magnetic insulators of 3d metals it missed by 0.7 eV on average."}, "notes": ["Those differ slightly, which adds to the error of any difference between the runs, and can by itself fail a check.", "The least direct gap is taken within one spin.", "HSE06's band edges were sought on its k-mesh, at points where the ground state's bands lie at or near their edges, and where its own levels pointed to a narrower gap. So a place that symmetry doesn't fix is usually taken from those bands, and is only rough.", "An atomic sphere holds only a third to three quarters of a 4d or 5d ion's spin.", "Coordinates of k are in the reciprocal axes of the conventional cell.", "The remaining notes are on the crystal's structure and ground state.", "r²SCAN+U+rVV10 can choose the wrong magnetic order, or give one to a crystal that really has none.", "A U can give moments to a compound with one d electron that really has none, as it does the metal SrVO₃, and VO₂, whose ions really pair."], "caution": "Some of these results are doubtful; see the notes after them.", "structure": {"cell": {"a": 11.805, "b": 3.73, "c": 4.093, "beta": 89.12}, "sites": [["V", "2a", 0, 0, 0], ["Mo", "2a", 0.2999, 0, 0.7916], ["O", "2a", -0.0022, 0, 0.3886], ["O", "2a", 0.1445, 0, 0.897], ["O", "2a", 0.2958, 0, 0.3782], ["O", "2a", 0.4657, 0, 0.9024], ["O", "2a", 0.8312, 0, 0.8999]], "relaxed_in": "r²SCAN+U+rVV10 (U = 1 eV on V and 2.7 eV on Mo)", "starting_structure": "a calculated one from the Materials Project"}, "values": {"band_gap_eV": 1.52, "gap_type": "between opposite spins", "valence_top_at": "near k = (0, 0.47, 0.5)", "conduction_bottom_at": "Γ", "least_direct_gap_eV": 1.67, "least_direct_gap_at": "near k = (0.01, 0.44, −0.01)", "sizes_of_the_largest_moments_within_atomic_spheres_μB": {"V": 0.38, "Mo": 0.27, "O": 0.14}}, "measured": ["Measured on VMoO5 (P4/n): band gap 1.6 eV (photoacoustic spectroscopy).", "Measured on VOMoO4 (P4/n): optical gap 0.9 eV (direct allowed extrapolation, lower of two edges, photoacoustic spectroscopy).", "Measured on VOMoO4 (P4/n): optical gap 0.9 eV (direct allowed plot, lower of two edges, photoacoustic spectroscopy).", "Measured on VMoO5 (P4/n): ordered moment 0.41 μB (for V, 2 K, neutron powder diffraction)."], "ground_state": {"method": "r²SCAN+U+rVV10", "program": "dft", "energy_above_hull_meV_per_atom": 42, "band_gap_eV": 1.17, "magnetic_order": "ferromagnetic", "kind_of_order_is_decided_in_this_method": false}, "notes_on_the_results": {"notes": ["The valence top is in the majority spin, and the conduction bottom in the other.", "HSE06 can hold up moments and open a false gap in a compound of a 4d or 5d metal that is really a metal, as many ruthenates and molybdates are.", "The remaining notes are on the crystal's structure and ground state.", "The crystal's strongest bonds, judged by their lengths, formed layers before its relaxation, and now form a three-dimensional network.", "The crystal lies 42 meV per atom above another structure of this formula, one from our own calculations in space group P4/n.", "Another structure of this formula, one from the Materials Project in space group P4/n, lies 21 meV per atom below the crystal.", "The magnetic order is undecided, since the lowest states are too close to rank with confidence.", "The gap depends on the order: in r²SCAN+U+rVV10 and on the same k-points, another state, with opposed spins and no net moment, has a gap that is 0.09 eV wider.", "The gap in r²SCAN+U+rVV10 may be too narrow, but a U on Mo or W can also open a gap in a crystal that is really a metal."]}, "run_times": {"this_property": ["HSE06 single point with band energies (7 atoms, 72 k-points, bands at 6 k-points, spin-polarised): 26 s on 16 vCPUs (AMD EPYC).", "PBEsol+U single point, 2 runs (7 atoms, 36 k-points, spin-polarised): 6 to 7 s each on 4 vCPUs (AMD EPYC).", "PBEsol+U search for the lowest filling of the orbitals (7 atoms, 36 k-points, spin-polarised, light settings): 5 s on 4 vCPUs (AMD EPYC).", "HSE06 single point with band energies (7 atoms, 72 k-points, bands at 6 k-points, spin-polarised): 2.1 min on 16 vCPUs (AMD EPYC).", "Together these used 41 vCPU-minutes."]}}